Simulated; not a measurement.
{"subject": "Segregation of Ru in place of Co to the coincidence interface of Si-terminated CoSi2(111) with Ru(0001)", "series": ["Guests in place of Co at the coincidence interface of Si-terminated CoSi2(111) with Ru(0001), in which the guest changes", "Ru in place of Co at the interfaces of CoSi2 (fluorite), in which the other material or the faces that meet changes"], "method": "Plane-wave PAW r²SCAN, at a cutoff of 510 eV, with no spin–orbit coupling, zero-point energy or entropy. The periodic cell has 157 sites and one guest for every 0.86 nm² of the interface, 9.9 Å from its images. Its size is fixed, and its second interface, whose atoms are held, is 15.3 Å away across the CoSi2. The learned potential PET-MAD proposed forms at the interface from 30 starts. r²SCAN relaxed 3 of those forms, mostly the likeliest to be lowest. The perfect crystal, in a cell of 96 sites, was searched likewise. Throughout, the perfect crystal included, the guest replaces one Co atom. It may prefer another sort of site, which isn't compared here. A guest beside a vacancy wasn't tried, and a large one may lie lower there. Nor was it tried on the sites of the Ru or inside that, where it may lie lower. Relaxations ran to 0.015 eV/Å, looser than the program's default, on 4 k-points with a Gaussian smearing of 0.25 eV. Each energy is a single point on 27 k-points, at a smearing of 0.15 eV, with a search for lower electronic states, extrapolated to no smearing. In those the program solves a few k-points and interpolates to the rest, which isn't its default, and the search's trials take a coarser mesh. The other cells' meshes are about as dense. The other methods are such single points on r²SCAN's lowest structures, scaled to their own volume of CoSi2: PBEsol (390 eV, lengths × 0.9993) and RPBE (390 eV, lengths × 1.0144). Neighbours are an element's atoms up to 1.25 times as far as its nearest. A segregation energy is a form's energy less that of the guest's lowest form in the perfect crystal, so a negative one means that the interface binds it. Whether the guest would dissolve or precipitate isn't tested.", "known_errors": "In our tests on 6 cases at interfaces, twice the area moved the lowest segregation energy by 0.04 eV on average (8% of the mean size, and at most 0.11 eV), and the change in the work of separation by 0.07 eV on average (8% of the mean size, and at most 0.18 eV). Harder searches on other potentials found a form over 0.05 eV lower, in the bulk or at the interface, in none of 20 random cases, and on the faces in 4 of 20. None of those tests had a compound wire or SiO2. ", "lab_check": "Too few measurements could be compared to pass or fail our segregation energies at interfaces. Against the only one, a loosely measured enthalpy at Al's interface with Al₂O₃, r²SCAN bound the guest too weakly, by 57% of the measured size.", "clean_interface": {"method": "r²SCAN", "surface_cells_of_wire_and_partner": [7, 13], "angle_between_their_shortest_lattice_vectors_deg": 5.2, "wire_strain_percent": 0, "partner_principal_strains_percent": [2.0, 2.0], "wire_thickness_A": 15.3, "partner_thickness_A": 8.5, "wire_atoms_in_a_full_layer": 21, "wire_atoms_added_at_the_interface": 0, "wires_outer_layers": [{"atoms": 21, "spacing_from_the_partners_first_layer_A": 2.6}], "pairs_across_the_interface": {"Co-Ru": {"shortest_A": 2.7, "within_3.26_A": {"pairs_per_nm2": 17.5, "mean_A": 2.77}}, "Si-Ru": {"shortest_A": 2.28, "within_3.08_A": {"pairs_per_nm2": 29.2, "mean_A": 2.61}}}, "a_layer_of_the_wire": "It has 3 planes, over which its values are means. The outermost plane is 1.89 Å from the partner's first layer.", "work_of_separation_J_m2": 3.85, "work_of_parting_one_layer_within_the_wire_J_m2": 3.13, "found_by": "learned potentials' searches over translations and the number of the wire's formula units, with the lowest forms relaxed in r²SCAN. The orientation and termination were chosen, and the interface was kept sharp."}, "in_the_perfect_crystal": [{"form": "in place of Co", "r²SCAN": {"site_without_the_guest": {"neighbours": "8 Si at a mean 2.30 Å", "Voronoi_volume_A3": 10.6}, "guest_to_neighbours_A": {"Si": [2.4, 2.4, 2.4, 2.4, 2.41, 2.41, 2.41, 2.41]}, "guest_Voronoi_volume_A3": 12.1, "largest_move_of_the_host_A": 0.11, "guest_Bader_charge_e": -1.62}}], "at_the_interface": [{"form": "in place of Co, 1.3 Å from the plane (the roomiest site)", "such_places_per_nm2": 1.17, "r²SCAN": {"site_without_the_guest": {"neighbours": "7 Si at a mean 2.44 Å and 3 Ru at a mean 2.82 Å", "Voronoi_volume_A3": 12.8}, "guest_to_neighbours_A": {"Si": [2.47, 2.47, 2.47, 2.49, 2.49, 2.49, 2.58], "Ru": [2.84, 2.84, 2.84]}, "guest_Voronoi_volume_A3": 13.6, "largest_move_of_the_host_A": 0.09, "guest_Bader_charge_e": -0.82, "segregation_energy_eV": -1.37}}, {"form": "in place of Co, 1.4 Å from the plane", "such_places_per_nm2": 3.5, "r²SCAN": {"site_without_the_guest": {"neighbours": "7 Si at a mean 2.35 Å and 3 Ru at a mean 2.77 Å", "Voronoi_volume_A3": 11.2}, "guest_to_neighbours_A": {"Si": [2.37, 2.37, 2.41, 2.41, 2.47, 2.56, 2.61], "Ru": [2.74, 2.82, 2.98]}, "guest_Voronoi_volume_A3": 12.7, "largest_move_of_the_host_A": 0.41, "guest_Bader_charge_e": -1.17, "segregation_energy_eV": -0.84}}, {"form": "in place of Co, 1.4 Å from the plane (the tightest site)", "such_places_per_nm2": 3.5, "r²SCAN": {"site_without_the_guest": {"neighbours": "7 Si at a mean 2.26 Å and 1 Ru at a mean 2.73 Å", "Voronoi_volume_A3": 10.6}, "guest_off_that_site_A": 0.67, "guest_to_neighbours_A": {"Si": [2.36, 2.37, 2.38, 2.45, 2.48, 2.55, 2.58], "Ru": [2.63, 3.07, 3.08]}, "guest_Voronoi_volume_A3": 13.0, "largest_move_of_the_host_A": 0.7, "guest_Bader_charge_e": -1.06, "segregation_energy_eV": -0.33}}], "lowest_form": {"segregation_energy_eV": {"r²SCAN": -1.37, "PBEsol": -1.36, "RPBE": -1.21}, "agreement": "The methods agree on the sign. In r²SCAN, PBEsol and RPBE the interface binds the guest. They span 0.16 eV, or 12% of the largest."}, "cohesion": {"method": "The cell is parted between its two materials by 13 Å of vacuum, with a dipole correction, and relaxed. The change in the work of separation is the guest's energy on the faces less that in its lowest form at the interface (Rice and Wang's measure), so a positive one strengthens it and a negative one embrittles it. This is ideal brittle parting, with no plasticity, and it matters only as far as the guest gathers there. r²SCAN relaxed 4 of the potential's forms on the faces. The two materials stay joined at the cell's second interface.", "lab_check": "This sort missed its lab check, of the sign of a guest's effect on adhesion. With the guest in the lowest form that counted on either face, r²SCAN (in some cases r²SCAN+rVV10) had the right sign in 12 of 13 cases where it lowers a measured adhesion, and in 6 of 11 where it raises one (3 of 11 before we found values on oxides' faces unsound, and stopped counting them). With the guest kept on the wire's face those were 9 of 13 and 9 of 11. Most of the measurements are loose, and a bare face can be far more reactive than a real one.", "with_the_guest_on_the_face_of_the_wire": {"form": "in place of Co, 0.4 Å beneath the outermost plane of the face of CoSi2, though open to the vacuum", "r²SCAN": {"site_without_the_guest": {"neighbours": "7 Si at a mean 2.29 Å"}, "guest_to_neighbours_A": {"Si": [2.37, 2.37, 2.37, 2.44, 2.45, 2.45, 2.47]}, "largest_move_of_the_host_A": 0.17, "guest_Bader_charge_e": -1.31, "change_in_work_function_eV": -0.06, "segregation_energy_eV": -0.52}, "change_in_work_of_separation_eV_per_guest": {"r²SCAN": 0.85, "PBEsol": 0.91, "RPBE": 0.82}, "at_this_coverage": {"r²SCAN": {"J_m2": 0.16, "percent_of_the_clean_work": 4.1}}, "agreement": "The methods agree on the sign. In r²SCAN, PBEsol and RPBE it raises the work of separation of the interface. They span 0.09 eV, or 10% of the largest."}, "with_the_guest_on_the_face_of_the_other_material": {"form": "1.6 Å beyond the outermost plane of the face of Ru, with one Co site left empty on the other face", "r²SCAN": {"site_without_the_guest": {"neighbours": "7 Si at a mean 2.29 Å"}, "guest_to_neighbours_A": {"Ru": [2.36, 2.36, 2.37]}, "largest_move_of_the_host_A": 0.2, "guest_Bader_charge_e": -0.07, "change_in_work_function_eV": -0.38, "segregation_energy_eV": 2.07}, "change_in_work_of_separation_eV_per_guest": {"r²SCAN": 3.44, "PBEsol": 3.55, "RPBE": 3.19}, "at_this_coverage": {"r²SCAN": {"J_m2": 0.64, "percent_of_the_clean_work": 16.7}}, "agreement": "The methods agree on the sign. In r²SCAN, PBEsol and RPBE it raises the work of this parting, which isn't the easiest. They span 0.36 eV, or 10% of the largest."}, "notes_on_the_results": {"doubts": ["The clean CoSi2 parts more easily within itself, so this isn't where the joint would break, and its own atoms may also gain by staying on the other face."]}}, "structure": {"about": "The lowest form at the interface, relaxed in r²SCAN, in Å, from the guest outwards. The interface is normal to z.", "cell": [[9.396, 3.255, 0.0], [-7.517, 6.51, 0.0], [5.638, -1.085, 23.791]], "atoms": "Ru 0.00 0.00 0.00; Si -0.02 -2.19 -1.15; Si 1.90 1.08 -1.15; Si -1.89 1.11 -1.15; Si -0.07 2.46 0.34; Si 2.17 -1.17 0.34; Si -2.10 -1.29 0.34; Si 0.00 0.00 -2.58; Ru 1.37 -0.61 2.41; Ru -0.16 1.49 2.41; Ru -1.21 -0.89 2.41; Co 1.99 3.23 -0.15; Co -3.79 0.11 -0.16; Co 1.80 -3.34 -0.16; Co -1.86 3.37 -0.59; Co 3.85 -0.07 -0.59; Co -1.99 -3.29 -0.59; Ru -2.91 1.24 2.29; Ru 2.54 1.90 2.29; Ru 0.38 -3.15 2.29; Co -1.87 1.05 -3.43; Co 1.85 1.10 -3.43; Co 0.03 -2.15 -3.43; Si -3.62 2.36 0.34; Si 3.86 1.96 0.34; Si -0.24 -4.33 0.34; Si 3.70 -2.23 -1.29; Si -3.78 -2.09 -1.29; Si 0.08 4.32 -1.29; Si 1.91 3.23 -2.61; Si -3.75 0.03 -2.61; Si 1.85 -3.27 -2.61; Ru 4.11 -0.37 2.12; Si -1.87 3.25 -2.82; Si 3.75 -0.01 -2.82; Si -1.88 -3.25 -2.81; Ru -1.51 0.67 4.41; Ru 1.34 0.97 4.41; Ru 0.17 -1.65 4.41; Ru 1.03 4.03 2.24; Ru -4.00 -1.12 2.24; Ru 2.98 -2.91 2.24; Si 1.86 -1.06 -4.25; Si -1.85 -1.08 -4.26; Si -0.01 2.14 -4.26; Ru -0.32 3.23 4.32; Ru 2.96 -1.34 4.32; Ru -2.64 -1.90 4.32; Co 0.05 4.32 -3.52; Co -3.76 -2.12 -3.52; Co 3.72 -2.20 -3.52; Si 5.64 -1.09 0.40; Si -5.64 1.08 -1.14; Ru -5.64 1.09 1.69; Ru -3.04 2.92 4.29; Ru 4.05 1.18 4.29; Ru -1.00 -4.10 4.29; Si -3.76 2.13 -4.24; Ru -4.24 0.42 4.34; Ru 2.49 3.47 4.33; Ru 1.76 -3.89 4.33; Si -1.88 1.08 -5.76; Si 1.88 1.08 -5.76; Si 0.00 -2.17 -5.76; Ru -1.33 -0.97 6.34; Ru 1.51 -0.67 6.34; Ru -0.17 1.64 6.34; Co -5.64 1.08 -3.40; Ru 5.79 -2.77 2.13; Co 1.87 -1.08 -6.55; Co 0.01 2.16 -6.56; Co -1.87 -1.08 -6.56; Ru 5.64 -1.09 4.25; Si 5.64 -1.08 -4.26; Si -5.67 -1.06 -4.24; Ru 2.63 1.89 6.43; Ru -2.95 1.33 6.43; Ru 0.32 -3.23 6.43; Si 0.00 4.33 -5.81; Si -3.75 -2.16 -5.81; Si 3.75 -2.17 -5.81; Ru 7.02 -0.12 2.13; Si 0.00 0.00 -7.34; Ru 4.25 -0.42 6.41; Ru 3.05 -2.92 6.45; Co -3.77 2.16 -6.52; Si -5.64 1.08 -5.73; Si -1.87 -3.25 -7.27; Si -1.88 3.25 -7.27; Si 3.76 0.01 -7.27; Si -3.76 0.01 -7.33; Ru -1.37 0.60 8.35; Ru 1.21 0.88 8.35; Ru 0.16 -1.49 8.35; Ru 5.34 2.08 6.45; Ru -5.64 1.08 6.50; Co -5.64 -1.07 -6.52; Co 5.64 -1.09 -6.54; Si -7.48 2.19 -4.24; Ru 5.76 -2.62 6.41; Ru -0.37 3.14 8.46; Ru -2.53 -1.90 8.46; Ru 2.91 -1.25 8.46; Si 1.85 -1.11 -8.85; Si 0.04 2.15 -8.85; Si -1.88 -1.05 -8.85; Ru 6.91 -0.21 6.41; Ru 4.00 1.13 8.50; Ru -4.12 0.38 8.61; Ru 2.40 3.38 8.61; Ru 1.73 -3.77 8.61; Co 0.00 0.00 -9.67; Si -5.64 3.25 -7.32; Si -3.79 2.17 -8.82; Co -7.50 2.16 -6.53; Co -1.84 -3.23 -9.55; Co -1.88 3.21 -9.55; Co 3.72 0.02 -9.55; Ru 4.54 -3.62 8.50; Co -3.77 0.04 -9.66; Si -7.51 0.00 -7.32; Si -5.62 -1.06 -8.82; Si 5.64 -1.09 -8.82; Si -1.88 1.06 -10.46; Si 1.86 1.10 -10.46; Si 0.02 -2.16 -10.46; Si -2.09 1.16 10.43; Si 2.05 1.23 10.43; Si 0.04 -2.39 10.43; Co 0.00 0.00 10.73; Ru 5.64 -1.09 9.07; Ru 8.52 -2.41 6.45; Si -3.76 -2.17 -10.27; Si 3.65 -2.35 10.40; Co 3.78 -0.10 10.89; Co -5.67 3.22 -9.66; Si -3.76 4.34 -10.27; Si -7.50 2.14 -8.82; Si 5.54 1.27 10.40; Si -5.64 1.08 10.41; Co 1.94 3.25 11.30; Co -3.79 0.05 11.30; Co 1.85 -3.31 11.30; Ru 8.38 -0.77 8.50; Si -5.64 1.08 -10.50; Si 0.00 2.14 11.85; Si -1.85 -1.07 11.85; Si 1.86 -1.07 11.85; Co -7.47 -0.01 -9.66; Si -1.85 3.21 -11.79; Si 3.71 -0.01 -11.79; Si -1.86 -3.21 -11.79; Co 5.71 -3.19 10.89; Si 7.73 -2.18 10.40; Co 7.42 0.03 10.89; Si 5.64 -1.09 11.86; Si -9.39 1.09 -10.27"}, "run_times": ["relaxations with the learned potential PET-MAD, which propose the guest's sites, 3 runs (96 to 157 atoms): 43 to 188 s each on 16 vCPUs (AMD EPYC, Intel Xeon).", "r²SCAN relaxation, 10 runs (96 to 157 atoms): 67 to 490 s each on 8 vCPUs (AMD EPYC, AMD EPYC 9755, Intel Xeon).", "r²SCAN single point, with a search for lower electronic states, in the DFT code, 2 runs (96 atoms): 477 to 829 s each on 8 vCPUs (AMD EPYC, Intel Xeon).", "PBEsol stresses of the perfect crystal, for its lattice, in the DFT code (3 atoms): 6 s on 16 vCPUs (AMD EPYC).", "PBEsol single point, with a search for lower electronic states, in the DFT code, 2 runs (96 atoms): 176 to 256 s each on 8 vCPUs (AMD EPYC, AMD EPYC 9755).", "RPBE stresses of the perfect crystal, for its lattice, in the DFT code (3 atoms): 6 s on 16 vCPUs (AMD EPYC).", "RPBE single point, with a search for lower electronic states, in the DFT code, 2 runs (96 atoms): 163 to 262 s each on 8 vCPUs (AMD EPYC, AMD EPYC 9755).", "r²SCAN single point, with a search for lower electronic states, in the DFT code, 5 runs (157 atoms): 869 to 1,864 s each on 16 vCPUs (AMD EPYC, Intel Xeon).", "PBEsol single point, with a search for lower electronic states, in the DFT code, 2 runs (157 atoms): 313 to 888 s each on 16 vCPUs (AMD EPYC, Intel Xeon).", "PBEsol single point, with a search for lower electronic states, in the DFT code (157 atoms): 26 s on one H200.", "RPBE single point, with a search for lower electronic states, in the DFT code, 2 runs (157 atoms): 386 to 1,054 s each on 16 vCPUs (AMD EPYC, Intel Xeon).", "RPBE single point, with a search for lower electronic states, in the DFT code (157 atoms): 28 s on one H200.", "r²SCAN relaxation (157 atoms): 15 s on one H200.", "r²SCAN relaxation, 5 runs (157 atoms): 289 to 814 s each on 16 vCPUs (AMD EPYC, Intel Xeon).", "r²SCAN relaxation (157 atoms): 17 s on one H100.", "r²SCAN single point, with a search for lower electronic states, in the DFT code, 2 runs (157 atoms): 86 to 104 s each on one H100.", "PBEsol single point, with a search for lower electronic states, in the DFT code, 2 runs (157 atoms): 28 to 33 s each on one H100.", "RPBE single point, with a search for lower electronic states, in the DFT code, 2 runs (157 atoms): 34 to 35 s each on one H100."]}